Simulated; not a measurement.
{"material": "amorphous Zn₆₉W₁₉Sn₁₂ oxide", "nominal_atomic_percent": {"O": 60.0, "Sn": 4.8, "W": 7.6, "Zn": 27.6}, "how_its_cells_were_made": "The learned potential PET-MAD-S 1.6 cooled 6 melts of about 101 atoms (starting temperature 2300 to 3800 K) at 51 to 83 K/ps, with its pressure corrected to DFT's, to 45% of their starting temperature, and then to 300 K in a few ps. VASP, in r²SCAN+rVV10 without spin, then relaxed each glass's atoms and volume at 0 K. Springs kept the hot anions from pairing. So fast a quench leaves more disorder than a real glass has, and the composition may really crystallise or unmix.", "cells": 6, "density": {"method": "The volume that VASP's r²SCAN+rVV10 gave after the learned potential's quench.", "known_error": "It was 4% from the measured density (root mean square) in 45 oxide glasses and dense films.", "g_per_cm3": 6.23}, "thermal_conductivity": {"method": "Calculated by the harmonic theory of Allen and Feldman, in r²SCAN+rVV10 without spin, by our plane-wave PAW DFT code. That relaxed each cell's atoms again at its volume, to 0.003 eV/Å, and found its force constants by perturbation theory, at 500 eV and Γ. They were interpolated to 4×4×4 wavevectors, with the long-ranged forces of the Born charges. A mode's diffusivity sums its couplings to the others by the heat flux, and we gave that sum's delta function a Gaussian's standard deviation of 0.92 to 0.98 meV, which is four spacings of the lower half of the modes. The modes have Bose–Einstein statistics, and the structure is frozen at every temperature. Anharmonicity, the long free paths of sound waves, any electrons' heat and a film's interfaces are left out.", "known_error": "It usually reads low, and it failed its check on films. For about 55 bulk oxide glasses at room temperature, it gave a median 0.8 of the measured value, and 0.65 to 1.1 for eight in ten. About a quarter of those were measured as diffusivities, which we multiplied by our own heat capacities. For 19 oxide and nitride films the median was 0.8 too, but that range was 0.5 to 1.6, and it predicted the changes between one laboratory's films no better than assuming none. In–Zn and In–Ga–Zn oxides read 0.45 to 0.75, and no oxide of Hf or Zr could be checked. Other temperatures are nearly unchecked, and the cold values can be much lower still, as Si₃N₄'s was at 100 K.", "numerical_tests": "In tests on three to fourteen oxide cells each, other k-points, a higher cutoff or HSE06 moved the value at 300 K by under 2%. Twice the atoms moved Al₂O₃'s by 2%, and SiO₂'s by −1 ± 8%. VASP's force constants, with our own sum, agreed within 3% in two cells.", "cautions": ["Some of these results are doubtful; see the notes after them."], "at_300_k_w_per_m_k": 0.685, "its_standard_error_over_the_cells": 0.02, "by_cell_at_300_k_w_per_m_k": {"1": 0.742, "2": 0.668, "3": 0.713, "4": 0.739, "5": 0.635, "6": 0.61}, "thermal_diffusivity_at_300_k_mm2_per_s": 0.269, "by_temperature_w_per_m_k": {"100 K": 0.412, "150 K": 0.525, "200 K": 0.599, "250 K": 0.649, "300 K": 0.685, "400 K": 0.728, "500 K": 0.753, "600 K": 0.767}, "notes_on_the_results": {"cautions": ["In cells 1 and 4, some interpolated modes away from Γ are imaginary, and are left out."]}}, "minimum_thermal_conductivity": {"method": "Cahill and Pohl's formula, for comparison, with the speeds of sound from Voigt's averages of VASP's r²SCAN+rVV10 elastic constants. For those a learned potential proposed how the ions follow a strain.", "known_error": "For about 75 oxides and nitrides, the value at 300 K was a median 1.0 times the measured one, and 0.7 to 1.6 for eight in ten. Such cells' Young's moduli average about a fifth under the measured ones, so the speeds are probably a tenth low.", "longitudinal_and_transverse_speeds_km_per_s": [4.52, 2.26], "at_300_k_w_per_m_k": 0.85, "at_high_temperature_w_per_m_k": 0.93}, "thermodynamics": {"method": "Our harmonic sums over the same r²SCAN+rVV10 modes of our DFT code, at constant volume.", "known_error": "They weren't checked against measurements. They leave out anharmonicity, expansion, the glass transition and the configurational entropy.", "heat_capacity_j_per_g_k": {"100 K": 0.195, "150 K": 0.273, "200 K": 0.332, "250 K": 0.376, "300 K": 0.408, "400 K": 0.449, "500 K": 0.473, "600 K": 0.488}, "vibrational_entropy_at_300_k_j_per_k_and_mole_of_atoms": 22.6, "zero_point_energy_mev_per_atom": 64.2}, "vibrations": {"method": "Our sums over the same harmonic r²SCAN+rVV10 modes and Allen–Feldman diffusivities of our DFT code, with the cells pooled. A participation ratio is 1 where all atoms share a mode's energy equally.", "known_error": "They weren't checked against measurements. In four cells of various glasses, VASP's wavenumbers agreed within about 5 cm⁻¹ (root mean square). So small a cell describes the lowest band poorly, and overstates a localised mode's participation ratio.", "columns": ["per cent of the modes", "their mean diffusivity in mm²/s", "per cent of the conductivity at 300 K", "their mean participation ratio at Γ", "per cent of the infrared intensity at Γ, by the Born charges of every cell"], "by_wavenumber_per_cm": {"0 to 100": [13.3, 0.442, 27.9, 0.28, 1.4], "100 to 200": [22.2, 0.323, 33.0, 0.37, 7.0], "200 to 300": [15.9, 0.245, 16.7, 0.38, 10.2], "300 to 400": [12.3, 0.173, 8.1, 0.27, 14.6], "400 to 500": [10.9, 0.168, 6.1, 0.2, 20.0], "500 to 600": [9.1, 0.164, 4.2, 0.16, 13.2], "600 to 700": [6.6, 0.141, 2.1, 0.11, 12.8], "700 to 800": [4.6, 0.165, 1.4, 0.09, 11.1], "800 to 900": [3.0, 0.121, 0.5, 0.07, 7.6], "900 to 1000": [2.0, 0.027, 0.1, 0.04, 2.1], "1000 to 1100": [0.1, 0.003, 0.0, 0.02, 0.1]}}, "dielectric_response": {"method": "Perturbation theory in r²SCAN+rVV10 by our DFT code, on a shifted 2×2×2 mesh, with the ions' part from the harmonic modes at Γ. One soft mode can dominate that part in a cell, so these are medians over every cell.", "known_error": "These weren't themselves checked against measurements. In 356 oxide cells both constants were a median 2% above those of a method in VASP, whose static constant erred by about 25% against measured oxides. That one was 1.6 to 1.8 times too high for five of nine films with much La or Zr, and only 0.4 to 0.6 of the four highest measured constants, those of Nb₂O₅, SrTa₂O₆, LaLuO₃ and a bismuth borate.", "electronic_dielectric_constant": 4.08, "static_dielectric_constant": 15.5, "mean_born_charges_e": {"O": -2.02, "Sn": 4.01, "W": 5.3, "Zn": 2.24}}, "run_times": ["r²SCAN+rVV10 relaxation, perturbation theory with a field and Allen–Feldman sums in our DFT code, 6 runs (97 to 103 atoms): 538 to 870 s each on 16 vCPUs (AMD EPYC)."]}